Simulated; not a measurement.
{"series": "The residual resistivity of CoSi (B20) with O between the sites", "what_changes": "their number", "about": "These values are gathered from the members' own records, and the series may have further members that aren't given here. A pair of members is compared in the methods that have both. The methods disagree on it if two put it in opposite orders, each by more than any stated margin, and it's otherwise too close to tell if one is within that margin. Signs are counted likewise. A percentage is null where the mean size is within the margin. Agreement between methods doesn't show that they're right.", "quantities": [{"quantity": "the residual resistivity, in µΩ·cm", "methods_and_checks": ["The Kubo–Greenwood formula on plane-wave DFT in VASP, with our own extrapolation from an added scattering rate η to none, in three random supercells of about 200 sites, with their atoms at rest after relaxations by a learned potential and then PBEsol. That potential alone chose the place between the sites. The cells' scatter leaves a value unsure by several per cent or more, in all the methods alike, so close members' order is unsure. We didn't calculate whether a crystal would hold so much disorder. We compared about 680 of our results with about 3 defects for each 100 sites, in PBEsol, with the dilute limit by another method and program, which they needn't match exactly. In hosts with ample carriers, about 530 defects with no spin gave a median of 0.99 times that limit, with four fifths between 0.78 and 1.22 times, and all between 0.3 and 2.5. Another 70 weak scatterers, whose limit is under 5 µΩ·cm, gave 0.8 to 2.3 times, and 34 that were run with spin 0.2 to 1.9. In semimetals and other hosts with few carriers, 46 gave 0.1 to 3.3 times. That leaves out the cases that we call unresolved and ten whose guests lay in another place, and no larger amount was compared. The functionals share these errors, so their spread is no bound on them. This method narrowly passed its lab check on crystals. r²SCAN (or PBEsol, for three with moments) was off by a factor of 1.32 on average, where our limit for passing is 1.35, against the measured residual resistivities of 21 crystals with 2 to 26% of vacancies or solutes. It gave 0.6 to 1.3 times the measured value, but 3.5 times for one nitride whose perfect crystal is unstable. It put in the right order all ten pairs that differ only in amount, and whose measured values differ by over 20%. None had interstitials or exchanged atoms, and none was of NiAl, TiN, Ru, Mo, Rh or Ir."], "members": [{"member": "3.1 for each 100 of all its sites", "note": "Its moments began parallel, and its electrons' spins never flip. Unaligned moments or spin–orbit coupling could raise the value. r²SCAN tends to overestimate metals' moments. The perfect crystal should give zero, but gives 310 µΩ·cm in PBEsol, 370 µΩ·cm in r²SCAN and 290 µΩ·cm in LDA, as the fit can take low transitions between a crystal's own bands for scattering. So the method may not resolve this value, which could be much too high. The perfect crystal has few or slow carriers, which so few k-points sample poorly, so with few or weak defects the value may be off severalfold.", "PBEsol": 513.0, "r²SCAN": 605.0, "LDA": 502.0}, {"member": "6.2 for each 100 of all its sites", "note": "Its moments began parallel, and its electrons' spins never flip. Unaligned moments or spin–orbit coupling could raise the value. r²SCAN tends to overestimate metals' moments. The perfect crystal should give zero, but gives 310 µΩ·cm in PBEsol, 370 µΩ·cm in r²SCAN and 290 µΩ·cm in LDA, as the fit can take low transitions between a crystal's own bands for scattering. So the method may not resolve this value, which could be much too high. The perfect crystal has few or slow carriers, which so few k-points sample poorly, so with few or weak defects the value may be off severalfold.", "PBEsol": 438.0, "r²SCAN": 545.0, "LDA": 419.0}, {"member": "12.0 for each 100 of all its sites", "note": "Its moments began parallel, and its electrons' spins never flip. Unaligned moments or spin–orbit coupling could raise the value. r²SCAN tends to overestimate metals' moments. The perfect crystal should give zero, but gives 310 µΩ·cm in PBEsol, 370 µΩ·cm in r²SCAN and 290 µΩ·cm in LDA, as the fit can take low transitions between a crystal's own bands for scattering. So the method may not resolve this value, which could be much too high. The perfect crystal has few or slow carriers, which so few k-points sample poorly, so with few or weak defects the value may be off severalfold. The methods differ by over 30%. A cell changed its shape by 3%, which a film's surroundings might not allow. A relaxation stopped early, with forces of up to 0.13 eV/Å and pressures of up to 0.1 GPa.", "PBEsol": 348.0, "r²SCAN": 522.0, "LDA": 332.0}], "agreement": {"margin": 2.0, "all methods": {"on_each_member's_sign": {"agree": 3, "disagree": 0}, "on_each_pair's_order": {"agree": 3, "disagree": 0}}, "r²SCAN against PBEsol": {"on_each_member's_sign": {"agree": 3, "disagree": 0}, "on_each_pair's_order": {"agree": 3, "disagree": 0}, "mean_difference": 124.0, "mean_absolute_difference_as_percent_of_the_mean_size": 28.7, "mean_absolute_difference_in_changes_between_members_as_percent_of_their_mean_size": 49.7}, "LDA against PBEsol": {"on_each_member's_sign": {"agree": 3, "disagree": 0}, "on_each_pair's_order": {"agree": 3, "disagree": 0}, "mean_difference": -15.3, "mean_absolute_difference_as_percent_of_the_mean_size": 3.5, "mean_absolute_difference_in_changes_between_members_as_percent_of_their_mean_size": 4.8}}}]}